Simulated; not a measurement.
{"formula": "RbSr2LaBr8", "space_group": "P2/m", "property": "band gap", "method": {"name": "HSE06, without phonons or spin–orbit coupling, but for the values that name the coupling", "program": "dft"}, "notes": ["The change that spin–orbit coupling makes to the gap is from HSE06 made self-consistent with it.", "Coordinates of k are in the reciprocal axes of the conventional cell."], "structure": {"cell": {"a": 6.93, "b": 9.433, "c": 7.094, "beta": 90.06}, "sites": [["Rb", "1a", 0, 0, 0], ["Sr", "2l", 0.5, 0.2463, 0.5], ["La", "1b", 0, 0.5, 0], ["Br", "2m", 0.2557, 0, 0.6161], ["Br", "2n", 0.2489, 0.5, 0.6523], ["Br", "4o", 0.2561, 0.2803, 0.1461]], "relaxed_in": "r²SCAN+rVV10", "starting_structure": "a calculated one from the Alexandria database"}, "values": {"band_gap_eV": 5.2, "gap_type": "direct", "valence_top_at": "Γ", "conduction_bottom_at": "Γ", "least_direct_gap_eV": 5.2, "band_gap_with_spin_orbit_eV": 5.11, "gap_type_with_spin_orbit": "indirect, but nearly direct", "conduction_bottom_with_spin_orbit_at": "zone-boundary point k = (0, 0, 0.5)", "least_direct_gap_with_spin_orbit_eV": 5.14}, "ground_state": {"method": "r²SCAN+rVV10", "program": "dft", "energy_above_hull_meV_per_atom": 99, "band_gap_eV": 3.92, "magnetic_order": "none"}, "notes_on_the_results": {"notes": ["The valence bands are as high at a point near k = (0.1, 0.5, 0.22), to within 0.01 eV."], "on_the_method": {"known_error": "In our tests on ten ionic halides to which it gave 4 to 6 eV, HSE06 was 1.1 to 2.6 eV narrower than the measured band gap."}}, "run_times": {"this_property": ["HSE06 single point with band energies, 2 runs (12 atoms): 7 s (8 k-points, bands at 5 k-points) and 20 s (12 k-points, bands at 7 k-points) on 16 vCPUs.", "r²SCAN+SOC single point with band energies (12 atoms, 16 k-points, with a search for the band edges over many further k-points): 11 s on 16 vCPUs (Intel Xeon).", "HSE06+SOC single point with band energies (12 atoms, 8 k-points, bands at 2 k-points): 91 s on 16 vCPUs (Intel Xeon).", "r²SCAN single point, 2 runs (12 atoms): 8 s (24 k-points) and 16 s (96 k-points) on 4 vCPUs (Intel Xeon).", "r²SCAN single point with band energies, 2 runs (12 atoms, 24 k-points): 6 s (bands at 40 k-points) and 11 s (bands at 66 k-points) on 16 vCPUs.", "r²SCAN single point with band energies (12 atoms, 24 k-points, bands at 20 k-points): 23 s on 4 vCPUs (Intel Xeon).", "Together these used 42 vCPU-minutes."]}}